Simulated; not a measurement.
{"formula": "Y2Sc4Ni3C3", "space_group": "C2/c", "property": "orbital make-up of the electronic states", "method": {"name": "r²SCAN, with Löwdin's projections of the states", "program": "our DFT code", "known_error": "In our tests on 61 crystals, our DFT code and VASP agreed within 0.05 eV on a centre and 1 point on a share nine times in ten, but another choice of orbitals often changes a share by 10 to 60% of itself, and typically moves a centre by 0.1 eV, or by 0.3 for an early metal's d and 0.7 for a metal's p."}, "notes": ["Our DFT code projects the states on free atoms' orbitals, made orthogonal by Löwdin's method, and our own script averages over energy, so counts and shares are approximate.", "A shell's centre is the mean energy of the middle 80% of its filled states, over all its element's atoms, and its marks are the means around their 10% and 90% points. Its count includes its share of the bonds, so a formally empty shell has one too.", "Energies are from the Fermi level, and states are counted down to −12 eV, or −17 for Y 4d, Sc 3d and C 2p. A shell may have gaps between its marks, so its centre is a mean and needn't be a level. Weight in a distant band can pull a mark far out, and the centre too.", "Densities of states are of both spins, and are converged to about 5%, except beside narrow peaks and in dips. Those at the Fermi level are averaged over about 0.1 eV, so beside a steep edge they take in its tail.", "The rest of the states lies in shells that aren't named, such as most elements' outer s, or in no orbital, as between the atoms. Most metals' empty p shells aren't projected on, so their neighbours' counts and shares take in part of that weight.", "The d shells of Y and Sc are wide enough to take in part of the neighbours' states, so their weight in the filled states and at the Fermi level can be too high."], "structure": {"cell": {"a": 10.068, "b": 5.813, "c": 13.448, "beta": 105.17}, "sites": [["Y", "8f", 0.0413, 0.0817, 0.8836], ["Sc", "8f", 0.1148, 0.412, 0.0908], ["Sc", "8f", 0.22, 0.4194, 0.4092], ["Ni", "4e", 0, 0.4107, 0.25], ["Ni", "8f", 0.2497, 0.1655, 0.2503], ["C", "4c", 0.25, 0.25, 0], ["C", "8f", 0.0851, 0.2542, 0.5007]], "relaxed_in": "r²SCAN", "starting_structure": "a calculated one from the Open Quantum Materials Database"}, "values": {"filled_shells": {"Y 4d": {"electrons_per_atom": 2.0, "centre_eV": null, "lower_mark_eV": null, "upper_mark_eV": -0.8}, "Sc 3d": {"electrons_per_atom": 1.8, "centre_eV": -2.14, "lower_mark_eV": null, "upper_mark_eV": -0.9}, "Ni 3d": {"electrons_per_atom": 8.9, "centre_eV": -1.64, "lower_mark_eV": -2.4, "upper_mark_eV": -1.0}, "C 2p": {"electrons_per_atom": 3.4, "centre_eV": -1.96, "lower_mark_eV": -3.3, "upper_mark_eV": -1.0}}, "states_at_the_fermi_level_per_eV_per_atom": 0.17, "mean_states_per_eV_per_atom_in_ranges_from_the_fermi_level": {"−1.5 to 0 eV": 1.06, "−0.3 to 0 eV": 0.23, "0 to 0.3 eV": 0.35, "0 to 1.5 eV": 0.56}, "shares_at_the_fermi_level_percent": {"Ni 3d": 35, "Sc 3d": 22, "Y 4d": 16, "C 2p": 5, "the rest": 22}, "states_at_the_fermi_level_per_eV_per_atom_of_its_element": {"Y 4d": 0.16, "Sc 3d": 0.11, "Ni 3d": 0.24, "C 2p": 0.036}}, "ground_state": {"method": "r²SCAN", "program": "our DFT code", "energy_above_hull_meV_per_atom": 98, "magnetic_order": "none"}, "notes_on_the_results": {"notes": ["Part of Y 4d lies far down, among the s bands, which pull its lower mark down to −7.2 eV, and can pull its centre too, which comes out at −2.35 eV, so neither is given as a value.", "Part of Sc 3d lies far down, among the s bands, which pull its lower mark down to −6.2 eV, so that isn't given as a value.", "Within 1.5 eV of the Fermi level the density of states, per eV and atom and averaged over about 0.1 eV, is highest (2.33) at −1.05 eV. It stays above half of that from −2.33 to −0.93 eV, which reaches beyond those 1.5 eV. Within 1.5 eV of the Fermi level it is lowest (0.17) at the Fermi level."]}, "run_times": {"this_property": ["Our DFT code, r²SCAN single point with density of states (24 atoms, 7×7×7 k-mesh, 14×14×14 k-mesh for the density of states): 8.7 min on 16 vCPUs (Intel Xeon)."]}}